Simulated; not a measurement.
{"property": "core-level binding energies and their shifts (XPS)", "surface": "amorphous SiO₂ with 4.1 OH per nm²", "species": "Zr(NMe2)4 (tetrakis(dimethylamido)zirconium), adsorbed whole. No atom of it is within bonding distance of the surface. It accepts 2 hydrogen bonds.", "structure_from": "r²SCAN+rVV10 in our DFT code relaxed it, after a search with a learned potential. It's the lowest structure found in which the adsorbate stays whole, but the search also met a lower product of a reaction. In that functional it lies at -1.39 eV from the clean slab and the free adsorbate.", "series": ["Core levels after adsorption of compounds of Zr on amorphous SiO₂ with 4.1 OH per nm², changing the ligands", "Core levels after adsorption of the compounds M(NMe2)4 on amorphous SiO₂ with 4.1 OH per nm², changing the central atom M", "Core levels after adsorption of Zr(NMe2)4 on hydroxylated amorphous oxides, changing the oxide", "Core levels after adsorption of Zr(NMe2)4 on hydroxylated SiO₂, changing its form and face", "Core levels after adsorption of Zr(NMe2)4 on the metals, nitrides and oxides that meet in selective deposition, changing the surface", "Core levels after adsorption of Zr(NMe2)4 on amorphous SiO₂, changing how the surface is ended"], "slab": "The slab was cut from a glass that the learned potential PET-MAD-S 1.6 quenched from the melt, and that r²SCAN+rVV10 relaxed to zero stress. Its lower part is held, and the cut bonds there are capped with H or OH. That potential chose which silanols to condense, and annealed the top, and r²SCAN+rVV10 then chose among several forms. Here its cell has 60 O, 29 Si, 36 H, Zr, 8 C and 4 N in all, on 1.45 nm², which makes 0.69 of the added species per nm². This is one patch of 1.5 nm² of one glass, whose sites differ from each other and from other patches'. It has strained small rings, and hollows about 5 Å deep. The clean face is metastable, as a rearranged form of a slab of 101 atoms lies about 1.6 eV lower in r²SCAN+rVV10.", "definition": "A binding energy is the energy that takes one electron out of that atom's core shell, with the other electrons relaxed and the nuclei held, as in the main line of an X-ray photoelectron spectrum (XPS). It counts from the clean face's vacuum level, with the substrate's own lines held where they are on the clean face, as spectra are aligned in practice. A measured spectrum counts from the sample's Fermi level, and so lies several eV lower, so it's the distances between the lines here, the substrate's included, that compare with one. A shift is this line less the other, so that a positive one is a higher binding energy. Its initial-state part is the change in the depth of the shell's Kohn–Sham level without a hole, and its final-state part is the rest, which is negative where the hole is better screened. Satellites, multiplets and vibrations are left out.", "method": "Plane-wave PAW DFT in VASP 6.6.1, in r²SCAN, HSE06 and PBEsol, all on that one structure, with a cutoff of 450 eV, real-space projectors, Gaussian smearing of 0.05 eV, the Γ point, and the Coulomb kernel cut off across the vacuum. The PAW files are O, Si_GW, H, Zr_sv, C and N_GW. Each energy is the difference of two self-consistent total energies, with and without the hole (ΔSCF). The hole is spherical and has no spin, and the rest of the core is frozen. The runs have no spin. The electron leaves the slab. Our own classical correction turns the thin slab, with a hole in every cell, into a thick solid with one hole. It treats the hole as a charge in a layered dielectric (after Komsa and Pasquarello, Phys. Rev. Lett. 110, 095505, 2013), whose permittivity is the slab's own answer to a field in r²SCAN. With a hole the bands' fillings are held, with few or no empty bands, so VASP's warnings of too few bands and of their order are expected. The energy is minimised until a step gains under 3 meV, or for at most 16 steps (twice, if those still gain over 30), in PBEsol from the ground state's orbitals, and then in each other functional from the last one's. That aims at the state which grows out of the ground state, though where the hole pulls an empty level down, electrons can drift into it. Charges are Bader's, from critic2, and count the hole's own. They're only a rough guide to a shift, since a hole makes its atom's basin swell, and the border between two atoms of one element moves easily. So a species' gain of Bader electrons overstates what the hole draws from the slab, most of all where its atom is bonded to the surface. A bond here is a distance within about 0.4 Å of the sum of two covalent radii.", "scale": "The calculation gives only differences, so each functional is made to match one measured line of each element, which no shift depends on: Zr 3d5/2 at 178.8 eV from the Fermi level in zirconium (as given by the X-Ray Data Booklet), with HSE06 made to match r²SCAN on ZrCl4 gas instead; N 1s at 405.52 eV in NH3 gas (as given by Jana and Herbert, 2023); C 1s at 290.84 eV in CH4 gas (as given by Wang and Chong, 2025); O 1s at 539.9 eV in H2O gas (as given by Ozaki et al., 2016); Si 2p3/2 at 107.1 eV in SiH4 gas (our estimate from the 107.3 eV that Ozaki et al., 2016 give for Si 2p, which we take for the doublet's centre). ", "known_errors": "Our lab check was on OH, water and small molecules on oxides, half of them on TiO₂. r²SCAN missed 14 measured shifts between two lines of one element in one sample by 0.30 eV on average, or 11% of their mean size (HSE06 by 0.31 eV and PBEsol by 0.29 eV), and by 1.1 at most, and had the right sign in 14 of the 14 of 0.2 eV or more. It missed 4 distances between lines of unlike elements by 0.34 eV on average, or 0.16% (HSE06 by 0.26 eV and PBEsol by 0.53 eV), and by 0.5 at most. That met our own marks. It had no case like this one, with such a species on this sort of substrate, so these values' errors may be larger. A transition metal's own line in a compound is less sure: r²SCAN missed 6 measured shifts of Ti, Cr, Fe and Co between gases by 0.45 eV on average, or 18% (HSE06 by 0.30 eV). The scale of Zr is set in a metallic crystal, and carries over to other materials less well. On such scales r²SCAN's binding energies of gases were off from measurements by -0.1 to +0.1 eV for Sn, -1.2 to -0.3 eV for Ti, -1.1 to -0.3 eV for Cr, +0.3 to +0.4 eV for Fe and +0.2 to +0.9 eV for Co (at most 0.3%), and no other element was tested. A distance between such a line and another element's has that error too, and shifts between like compounds should be surer. On the molecules by which we chose the PAW files, r²SCAN's shifts differed on average from those of all-electron PySCF, whose whole core relaxes, by 0.05 eV for Zr (2%; 4 molecules; 0.05 eV in the final-state part alone), 0.04 eV for N (1%; 8 molecules; 0.02 eV in the final-state part alone), 0.05 eV for C (1%; 10 molecules; 0.03 eV in the final-state part alone), 0.03 eV for O (2%; 8 molecules; 0.05 eV in the final-state part alone) and 0.18 eV for Si (7%; 6 molecules; 0.11 eV in the final-state part alone). In tests on a few insulators and semiconductors, a line moved by 0.03 eV on average and 0.16 at most with the holes twice as far apart, at the same coverage (21 holes, in PBEsol); by 0.03 eV on average and 0.10 at most with a thicker slab (9 holes, in PBEsol); by 0.01 eV on average and 0.08 at most with a finer k-mesh (15 holes, in PBEsol); by 0.03 eV on average and 0.13 at most with a cutoff of 600 eV and exact projectors (9 holes, in r²SCAN). Between our thin slabs of one compound, the distance of the substrate's own lines from each other varies by up to about 0.4 eV (0.7 in SrTiO₃). No shift of a surface species from a free molecule was checked against measurements, and such a one also has the error of the face's vacuum level. The lines are for this coverage, and include the field of the species in the other cells. In three PBEsol tests outside metals, a quarter of the coverage moved a line by 0.14 to 0.37 eV, or 14 to 27% of the species' change to the vacuum level. A line also depends on its structure: bonds 0.02 Å shorter moved one molecule's Hf 4f by 0.22 eV.", "substrate": {"about": "Its own lines are of a hole on one atom near the clean slab's middle, which is only 5 Å under its outermost atoms, moved by their initial-state shifts to the mean of that element's atoms there.", "binding_energy_eV": {"Si 2p3/2": {"r²SCAN": 108.86, "HSE06": 108.91, "PBEsol": 108.59}, "O 1s": {"r²SCAN": 538.2, "HSE06": 538.17, "PBEsol": 538.16}}, "standard_deviation_of_those_atoms'_levels_in_r²SCAN_eV": {"Si": 0.18, "O": 0.16}, "electronic_permittivity_in_the_slab's_middle_in_r²SCAN": 2.3, "change_of_the_vacuum_level_from_the_clean_face's_in_r²SCAN_eV": -0.85}, "lines": [{"line": "Zr 3d5/2", "atom": "Zr1", "which_is": "Zr in Zr(NMe2)4 (which has no bond to the surface), bonded to 4 N", "atoms_like_it_with_itself": 1, "bond_lengths_ang": {"N": [2.01, 2.05, 2.09, 2.13]}, "height_over_the_clean_face's_outermost_heavy_atom_ang": 2.0, "binding_energy_eV": {"r²SCAN": 185.92, "HSE06": 185.94, "PBEsol": 185.61}, "shifts": [{"from": "free Zr(NMe2)4's Zr bonded to 4 N", "eV": {"r²SCAN": 0.71, "HSE06": 0.72, "PBEsol": 0.68}, "initial-state_part_in_r²SCAN_eV": 1.28, "final-state_part_in_r²SCAN_eV": -0.57}], "in_r²SCAN": {"bader_charge_without_and_with_the_hole_e": [2.32, 2.22], "species'_gain_of_bader_electrons_with_the_hole": 0.08, "correction_for_the_hole's_images_already_included_eV": 2.59}}, {"line": "N 1s", "atom": "N2", "which_is": "N in Zr(NMe2)4 (which has no bond to the surface), bonded to 2 C and Zr", "atoms_like_it_with_itself": 4, "bond_lengths_ang": {"C": [1.45, 1.45], "Zr": [2.05]}, "height_over_the_clean_face's_outermost_heavy_atom_ang": 4.0, "binding_energy_eV": {"r²SCAN": 403.46, "HSE06": 403.51, "PBEsol": 403.6}, "shifts": [{"from": "free Zr(NMe2)4's N bonded to 2 C and Zr", "eV": {"r²SCAN": 0.61, "HSE06": 0.63, "PBEsol": 0.59}, "initial-state_part_in_r²SCAN_eV": 1.15, "final-state_part_in_r²SCAN_eV": -0.54}], "in_r²SCAN": {"bader_charge_without_and_with_the_hole_e": [-1.3, -1.21], "species'_gain_of_bader_electrons_with_the_hole": 0.06, "range_of_the_like_atoms'_initial-state_shifts_from_this_one_eV": [-0.01, 0.22], "correction_for_the_hole's_images_already_included_eV": 2.69}}, {"line": "C 1s", "atom": "C3", "which_is": "C in Zr(NMe2)4 (which has no bond to the surface), bonded to 3 H and N", "atoms_like_it_with_itself": 8, "bond_lengths_ang": {"H": [1.09, 1.1, 1.1], "N": [1.45]}, "height_over_the_clean_face's_outermost_heavy_atom_ang": 2.0, "binding_energy_eV": {"r²SCAN": 291.15, "HSE06": 291.18, "PBEsol": 291.07}, "shifts": [{"from": "free Zr(NMe2)4's C bonded to 3 H and N (the mean of 8 such atoms, at 290.89 eV in r²SCAN, which lie from 290.81 to 290.98)", "eV": {"r²SCAN": 0.25, "HSE06": 0.26, "PBEsol": 0.2}, "initial-state_part_in_r²SCAN_eV": 0.89, "final-state_part_in_r²SCAN_eV": -0.64}], "in_r²SCAN": {"bader_charge_without_and_with_the_hole_e": [0.32, -0.76], "species'_gain_of_bader_electrons_with_the_hole": 0.06, "range_of_the_like_atoms'_initial-state_shifts_from_this_one_eV": [-0.34, 0.26], "correction_for_the_hole's_images_already_included_eV": 2.57}}], "agreement_of_the_functionals": {"shifts_whose_sign_they_agree_on": 3, "shifts_whose_sign_they_disagree_on": 0, "their_mean_span": "0.05 eV, or 9% of the shifts' mean size"}, "structure": {"about": "In Å, with z along the outward normal. The atoms with lines are numbered, and the rest of the species and the slab's nearest atoms follow.", "cell_ang": [[12.048, 0.0, 0.0], [-0.184, 12.041, 0.0], [0.0, 0.0, 26.0]], "atoms": ["Zr1 0.00 0.00 0.00", "N2 0.53 0.23 1.96", "C3 -3.21 0.19 0.04", "C 2.66 -0.78 -0.90", "N 1.30 -1.30 -0.82", "C 1.17 -2.61 -1.41", "H 3.37 -1.44 -0.39", "H 3.00 -0.67 -1.94", "H 2.73 0.20 -0.43", "H 1.39 -2.57 -2.48", "H 0.15 -2.99 -1.30", "H 1.87 -3.33 -0.96", "C 1.73 -0.17 2.67", "C -0.44 0.84 2.84", "H 1.50 -0.89 3.46", "H 2.44 -0.63 1.98", "H 2.23 0.69 3.14", "H -1.36 1.10 2.30", "H -0.06 1.77 3.30", "H -0.73 0.16 3.66", "C 1.19 2.13 -1.92", "N 0.17 1.93 -0.89", "C 0.13 3.08 0.02", "H 1.23 1.28 -2.60", "H 2.19 2.28 -1.49", "H 0.98 3.03 -2.51", "H -0.64 2.93 0.79", "H 1.09 3.23 0.52", "H -0.13 4.00 -0.52", "C -2.13 -1.87 0.72", "N -1.99 -0.61 -0.01", "H -1.17 -2.40 0.76", "H -2.47 -1.71 1.75", "H -2.84 -2.55 0.22", "H -3.03 1.16 -0.41", "H -4.04 -0.29 -0.49", "H -3.53 0.35 1.08", "H -1.14 2.24 -1.76", "H -2.00 -1.34 -1.61", "H -3.77 2.15 -2.32", "O 0.87 4.48 -4.51", "O -5.98 0.08 -2.02", "O -1.90 -1.95 -2.39", "O 1.68 8.89 -4.92", "O -0.92 5.02 -2.75", "O -1.96 2.57 -2.31", "H -5.63 0.99 -2.12", "Si 2.28 7.54 -4.23", "O 1.19 6.77 -3.31", "O -6.92 -2.00 -3.24", "O 3.49 7.94 -3.25", "O -4.70 2.31 -2.59", "O 0.61 1.84 -5.53", "Si 0.08 3.39 -5.45", "Si -1.91 3.83 -3.31", "Si 0.06 5.74 -3.82", "O -4.39 -1.69 -3.31", "O -1.42 3.41 -4.82", "Si -5.79 -0.85 -3.31", "Si 0.73 9.59 -6.04"]}, "run_times": ["the ground state of a slab in VASP, in PBEsol and then r²SCAN and then HSE06, with its answer to a field (138 atoms): 620 s on 16 vCPUs (AMD EPYC).", "a core hole of a slab in VASP, in PBEsol and then r²SCAN and then HSE06, 3 runs (138 atoms): 446 to 555 s each on 16 vCPUs (AMD EPYC, Intel Xeon)."]}